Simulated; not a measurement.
{"title": "A matched pair for the selective deposition of HfO₂: Hf(NMe₂)₄, with BuSH as the inhibitor, on W(110) and on crystalline HfO₂", "precursor": "Hf(NMe₂)₄ [tetrakis(dimethylamido)hafnium]", "inhibitor": "BuSH [butanethiol]", "co-reactant": "H₂O [water]", "series": ["Selective deposition: Hf(NMe₂)₄ [tetrakis(dimethylamido)hafnium], after BuSH [butanethiol], on two surfaces. The first is bare W(110), and the second is each member in turn"], "method": "Plane-wave PAW DFT, on periodic slabs. Learned potentials quenched any glass and proposed the poses and paths, and r²SCAN+rVV10 refined the lowest, so it gives the structures, bond lengths and charges. The other functionals' energies are single points on those structures, with hybrids only where the slab has a gap. A lower pose or path may exist, and only a few sorts of first reaction were searched. On a layer those were up to three sorts at what is left of the surface, and one attack on the inhibitor.", "known_errors": "Such calculations failed our test of whether they predict a measured selectivity. A kinetic rule, which we fixed beforehand, turned their energies into a call of growth on one surface, on the other, or with no selectivity. It was right for 22 of 50 published cases (44%), where always saying “no selectivity” is right for 25. Of the 25 selective cases it got 6 and had 3 backwards, and it called 9 of the other 25 selective. Where all the functionals agreed it was right for 19 of 38. On 24 further cases it got 11, as does that same guess. This tests the slabs, the energies and that rule together, and says nothing of any one energy's accuracy. The simpler comparisons of rates that are given here weren't tested themselves, and neither they nor the methods' agreement should be read as a forecast of whether or where a film grows. Each surface is one small, ideal patch, which is taken to stay as it is. A rate is that of the most reactive site that was found, however scarce, so a face with few such sites can seem as reactive as one with many. Steps, grain boundaries, dirt, later reactions, the precursor's decomposition in the gas and the growth of nuclei are left out, so a ratio of first steps' rates isn't a film's selectivity. This method's transition states missed our check against measurements: r²SCAN+rVV10 put 18 of 19, mostly of small molecules on silicon and metals, lower against the gas than experiments do, and was off by 0.38 eV on average (76% of their mean size, or 3.7 decades in a rate at 250 °C), and rev-vdW-DF2 by 0.30 eV (59%). A second check judged r²SCAN+rVV10's mean errors by pass marks that we fixed beforehand. Its measurements are mostly of small molecules, and its desorptions mostly of weakly bound ones, near 200 K. The 55 free-energy barriers to desorption from metals were 22% off, mostly too high, which passes, but is no better than guessing one value for all (rev-vdW-DF2 was 30% off, mostly too low, and misses). Without Au and Ag r²SCAN+rVV10's error is 32%, which would miss. The 31 on bare oxides and graphite were 18% off, which passes (rev-vdW-DF2 was 29% off, and misses). The 20 prefactors of desorption were 1.5 decades off, mostly too high, which only just passes, but is no better than guessing one value for all. The 16 free-energy barriers to a first reaction on metals were 26% off, mostly too low, which misses (rev-vdW-DF2 was 26% off, mostly too low, and misses). The 14 free-energy barriers to a layer's decomposition on metals were 51% off, mostly too high, which misses, and is no better than guessing one value for all (rev-vdW-DF2 was 50% off, and misses). The worst was four times too high, in a perfect layer that left its fragments no free site, and 3 more layers gave no value. The 10 chances that a precursor reacts at a collision were 4.2 decades off, too high in 8, which misses, and is no better than guessing one value for all (rev-vdW-DF2 was 4.0 decades off, too high in 8, and misses). About half of those references are our estimates from the dose that saturates a face, whereas the calculation is for its best site. The 12 chances that H₂ or CH₄ reacts at a collision with a metal were 1.6 decades off, too high in 12, which passes (rev-vdW-DF2 was 1.0 decades off, too high in 10, and passes). The 43 full layers' densities were 27% off, which misses. On metals the outcome was right for 42 of 43 molecules that react on heating, and 18 of 27 that leave whole, which misses. Another 5 of its slowest cases hadn't ended. No rate was checked for a precursor of Mo, Ru or Hf, on a native oxide, or for any precursor on a layer.", "definitions": "Energies are electronic ones, in eV, with no zero-point term. A binding energy, a top and a reaction energy count from the surface and the molecule apart, and are negative where they lie lower. A reaction's top is its highest saddle, or what stands in for one, and its products may lie higher still. Its barrier is that top above the whole molecule's bound state, as it's given. No barrier was searched between that state and the gas or a path's start, so the desorption barrier is taken as the binding's size. A reaction's values are those of the site where its path was followed, and its product may lie lower at another. A table of the fastest reaction's rates takes each method's own fastest at each temperature. But on a layer each reaction's way in from the gas was followed too, and gives the top where it's the harder step. A layer's loss counts from the intact layer, with any co-reactant apart. It's that of one of the better-held molecules, so a weaker one may go sooner, and the last ones later. A method that has no value for it is given r²SCAN+rVV10's in the fates. Those and the uptakes are a freshly dosed layer's, before any co-reactant. A star marks what is bound to the surface, and ·H a molecule or ligand that has taken up a hydrogen.", "rates": {"about": "Rates are by transition-state theory, from each named method's energies on r²SCAN+rVV10's structures, with a value for each temperature. The spread is the range of the methods' logarithms. rev-vdW-DF2 and optB88-vdW are close kin, so their agreement shows little. Gases are ideal, with their translation, rigid rotation, symmetry number and spin. Calculated vibrations are r²SCAN+rVV10's harmonic ones, of the whole molecule and of the surface's light atoms that it engages. A small imaginary one counts as real, and any under 50 cm⁻¹ is raised to that. Estimated vibrations come from a rule of ours, which turns a gas's rigid motions into soft vibrations and is fitted to calculated ones, so their prefactors are only typical ones. On 919 calculated states, most of them outside that fit, it misses the free energy's thermal part by 12% on average (about 13-fold in a rate at 280 °C), and by far more with bulky ligands, so it's shifted to match a like calculated state where there is one. For a bulky precursor that is bonded or reacting on an insulator's layer, that shift instead comes from fits of ours to how tightly its structure is held, made on about 4,000 calculated states. With each face left out in turn, they miss those states' thermal part by 5% on average (about threefold in a rate at 250 °C). They're less sure in the most crowded states, and at a top that is no saddle. On a conductor's layer the same fits are used, and are less sure, since they were made on insulators. They're corrected there by half of their mean miss on the clean face, for that precursor or else for others. Every site is taken to cover 0.2 nm², to match the calculated one, to ignore its neighbours and to trap each molecule that strikes it while it's empty. Desorption follows from that by detailed balance. “At once” marks a constant over kT/h, about 10¹³ s⁻¹, where this theory fails and no spread is given. A reaction's rate is how fast an unreacted site is converted for good, if that were its only reaction. A product can fall back until its by-product leaves, or until a further step uses it up, which is assumed to take a second. Only the time that a site spends unreacted is counted, so a rate can exceed that step's. A reaction with no barrier, whose product lies below the bound molecule, is taken straight from the gas, with no wait as that molecule, so its rate is an upper limit. A layer's group that leaves as a molecule counts as lost only once it's in the gas. An H atom that splits off an arriving molecule on a metal is assumed not to return. The rate includes the wait for a molecule, so it can't exceed the collisions, and methods that all reach that limit may still differ on the barrier. Tunnelling, other conformers and a weakly bound molecule's free gliding are left out, so the spread isn't the whole error. These are single steps on an ideal face, and not rates of growth.", "celsius": [150, 250, 350], "pressures_Pa": {"precursor": 10, "inhibitor": 100, "co-reactant": 100}}, "surfaces": {"W(110)": {"is": "bare W(110)", "work_function_eV": {"r²SCAN+rVV10": 4.99}}, "crystalline HfO₂": {"is": "hydroxylated monoclinic HfO₂(-111), with 2.3 terminal OH and 2.3 bridging OH per nm²", "note": "A terminal OH can lean over to bridge two Hf at almost no change of energy, so an adsorbate can move it. On the like face of ZrO₂ every OH is bridging.", "slab's_band_edges_from_the_vacuum_eV": {"r²SCAN+rVV10": {"highest_filled": -7.01, "lowest_empty": -2.15}, "HSE06-D3(BJ)": {"highest_filled": -7.74, "lowest_empty": -1.76}}}}, "precursor_on_the_clean_surfaces": {"W(110)": {"cell": "1.13 nm², 64 atoms before the gas, 3×3 k-points and 510 eV", "whole_molecule": {"held_by": "3 bonds between its Hf and the face's W and 3 bonds between its N and the face's W", "shortest_distances_Å": {"its Hf to the face's W": 2.97, "its N to the face's W": 2.3}, "its_most_stretched_bond": "Hf–N, by 7%", "bader_charge_of_the_bound_molecule_e": -0.37, "binding_energy_eV": {"r²SCAN+rVV10": -4.02, "rev-vdW-DF2": -3.41, "optB88-vdW": -3.36, "spread": "0.66 eV (16%)"}, "vibrations": "calculated", "desorption": {"log10_prefactor_per_second_at_250_C": 23.8, "log10_rate_constant_per_second": {"r²SCAN+rVV10": [-23.7, -14.6, -8.5], "rev-vdW-DF2": [-16.6, -8.8, -3.6], "optB88-vdW": [-15.9, -8.3, -3.2], "spread": [7.8, 6.3, 5.3]}}}, "fastest_reaction_by_r²SCAN+rVV10_at_250_C": {"equation": "Hf(NMe₂)₄ → C₈H₂₃HfN₄* + H*, by C–H scission", "sort": "scission of one of its C–H bonds", "lengths_at_its_top_Å": {"C–H, parting": 1.48}, "bader_charge_of_the_gas's_atoms_at_its_end_e": -1.24, "reaction_energy_eV": {"r²SCAN+rVV10": -4.89, "rev-vdW-DF2": -4.13, "optB88-vdW": -3.96, "spread": "0.93 eV (19%)"}, "vibrations": "calculated", "log10_prefactor_per_second_at_250_C": 13.2}, "other_reactions": [{"equation": "Hf(NMe₂)₄ → Hf(NMe₂)₃* + NMe₂*", "doubts": ["Some of these results are doubtful; see the notes after them."], "r²SCAN+rVV10": {"reaction_energy_eV": -4.24}, "notes_on_the_results": {"doubts": ["At 250 °C its product mostly falls back.", "One of its bonds parts where no saddle was located, so its saddle is that of another stage."]}}]}, "crystalline HfO₂": {"cell": "1.31 nm², 126 atoms before the gas, 1×1 k-points and 540 eV", "whole_molecule": {"held_by": "2 bonds between its Hf and the face's O, 2 bonds between its N and the face's Hf and 1 hydrogen bond between its N and the face's H", "shortest_distances_Å": {"its Hf to the face's O": 2.14, "its N to the face's Hf": 2.35, "its N to the face's H": 1.75}, "its_most_stretched_bond": "Hf–N, by 15%", "bader_charge_of_the_bound_molecule_e": 0.11, "binding_energy_eV": {"r²SCAN+rVV10": -3.12, "rev-vdW-DF2": -2.41, "optB88-vdW": -2.79, "HSE06-D3(BJ)": -3.15, "ωB97M-V": -3.34, "spread": "0.93 eV (30%)"}, "vibrations": "calculated", "desorption": {"log10_prefactor_per_second_at_250_C": 25.3, "log10_rate_constant_per_second": {"r²SCAN+rVV10": [-9.8, -3.1, 1.5], "rev-vdW-DF2": [-1.2, 3.9, 7.3], "optB88-vdW": [-5.8, 0.2, 4.2], "HSE06-D3(BJ)": [-10.2, -3.4, 1.2], "ωB97M-V": [-12.4, -5.2, -0.3], "spread": [11.2, 9.1, 7.6]}}}, "fastest_reaction_by_r²SCAN+rVV10_at_250_C": {"equation": "O–H* + Hf(NMe₂)₄ → O–Hf(NMe₂)₃* + HNMe₂", "sort": "exchange of its NMe₂ with the face's O–H", "lengths_at_its_top_Å": {"O–H, parting": 1.17, "H–N, forming": 1.37, "Hf–O, forming": 2.15}, "reaction_energy_with_the_by_product_in_the_gas_eV": {"r²SCAN+rVV10": -2.72, "rev-vdW-DF2": -2.19, "optB88-vdW": -2.45, "HSE06-D3(BJ)": -2.83}, "the_same_with_the_product_settled_to_a_lower_form_which_the_rates_do_not_use_eV": {"r²SCAN+rVV10": -3.52, "rev-vdW-DF2": -2.95, "optB88-vdW": -3.2, "HSE06-D3(BJ)": -3.66, "ωB97M-V": -3.7, "spread": "0.75 eV (21%)"}, "vibrations": "calculated", "log10_prefactor_per_second_at_250_C": 12.7}, "other_reactions": [{"equation": "Hf(NMe₂)₄ → Hf(NMe₂)₃* + NMe₂*, with further changes of bonds", "doubts": ["Some of these results are doubtful; see the notes after them."], "r²SCAN+rVV10": {"reaction_energy_eV": -4.46}, "notes_on_the_results": {"doubts": ["Bonds other than its own changed too, and the energies include that.", "Its reaction energy is that of a lower form of the product, to which no way was calculated."]}}, {"equation": "Hf(NMe₂)₄ → HfC₆H₁₈N₃* + C₂H₆N(H)*, with what it took from the face in brackets", "doubts": ["Its top is the highest structure on the lowest way through all that DFT's search calculated, and may be no true saddle.", "Some of these results are doubtful; see the notes after them."], "r²SCAN+rVV10": {"reaction_energy_eV": -4.97}, "notes_on_the_results": {"doubts": ["Its reaction energy is that of a lower form of the product, to which no way was calculated."]}}]}}, "inhibitor_on_the_clean_surfaces": {"W(110)": {"cell": "1.13 nm², 64 atoms before the gas, 3×3 k-points and 510 eV", "whole_molecule": {"held_by": "2 bonds between its S and the face's W", "shortest_distances_Å": {"its S to the face's W": 2.42}, "bader_charge_of_the_bound_molecule_e": -0.22, "binding_energy_eV": {"r²SCAN+rVV10": -2.16, "rev-vdW-DF2": -1.87, "optB88-vdW": -1.83, "spread": "0.33 eV (15%)"}, "vibrations": "calculated", "desorption": {"log10_prefactor_per_second_at_250_C": 18.3, "log10_rate_constant_per_second": {"r²SCAN+rVV10": [-6.5, -1.8, 1.4], "rev-vdW-DF2": [-3.0, 1.1, 3.8], "optB88-vdW": [-2.5, 1.5, 4.2], "spread": [4.0, 3.3, 2.8]}}}, "fastest_reaction_by_r²SCAN+rVV10_at_250_C": {"equation": "BuSH → SBu* + H*, by S–H scission", "doubts": ["Some of these results are doubtful; see the notes after them."], "sort": "scission of its S–H bond", "bader_charge_of_the_gas's_atoms_at_its_end_e": -1.09, "reaction_energy_eV": {"r²SCAN+rVV10": -3.86, "rev-vdW-DF2": -3.41, "optB88-vdW": -3.32, "spread": "0.54 eV (14%)"}, "vibrations": "calculated", "notes_on_the_results": {"doubts": ["No barrier was found on the path to its product, so its rate is an upper limit."]}}, "other_reactions": [{"equation": "BuSH → C₄H₉* + S* + H*, in which further bonds part too", "doubts": ["Some of these results are doubtful; see the notes after them."], "r²SCAN+rVV10": {"reaction_energy_eV": -5.55}, "notes_on_the_results": {"doubts": ["Bonds other than its own changed too, and the energies include that.", "A path with a saddle 0.62 eV lower was passed over, for its poorer product or its other stages.", "Its reaction energy is that of a lower form of the product, to which no way was calculated."]}}]}, "crystalline HfO₂": {"cell": "1.31 nm², 126 atoms before the gas, 1×1 k-points and 540 eV", "whole_molecule": {"held_by": "1 bond between its S and the face's Hf and 1 hydrogen bond between its H and the face's O", "shortest_distances_Å": {"its H to the face's O": 1.86}, "bader_charge_of_the_bound_molecule_e": 0.04, "binding_energy_eV": {"r²SCAN+rVV10": -1.26, "rev-vdW-DF2": -1.06, "optB88-vdW": -1.25, "HSE06-D3(BJ)": -1.35, "ωB97M-V": -1.27, "spread": "0.29 eV (23%)"}, "vibrations": "calculated", "desorption": {"log10_prefactor_per_second_at_250_C": 18.0, "log10_rate_constant_per_second": {"r²SCAN+rVV10": [4.2, 6.9, 8.6], "rev-vdW-DF2": [6.5, 8.7, 10.2], "optB88-vdW": [4.2, 6.9, 8.6], "HSE06-D3(BJ)": [3.0, 5.9, 7.8], "ωB97M-V": [4.1, 6.8, 8.5], "spread": [3.5, 2.8, 2.4]}}}, "fastest_reaction_by_r²SCAN+rVV10_at_250_C": {"equation": "OH* + BuSH → SBu* + H₂O (one of its paths)", "sort": "condensation of its S–H with the face's O–H group", "lengths_at_its_top_Å": {"S–H, parting": 1.61, "H–O, forming": 1.26, "Hf–S, forming": 3.74}, "desorption_barrier_of_the_by_product_eV": {"r²SCAN+rVV10": 0.71, "rev-vdW-DF2": 0.65, "optB88-vdW": 0.69, "HSE06-D3(BJ)": 0.7, "ωB97M-V": 0.65, "spread": "0.06 eV (8%)"}, "vibrations": "calculated", "log10_prefactor_per_second_at_250_C": 12.7}, "other_reactions": [{"equation": "BuSH → SBu* + H*, by S–H scission", "r²SCAN+rVV10": {"reaction_energy_eV": -1.22}, "notes_on_the_results": {"doubts": ["At 250 °C its product mostly falls back."]}}, {"equation": "OH* + BuSH → SBu* + H₂O (one of its paths)", "notes_on_the_results": {"doubts": ["A path with a saddle 0.25 eV lower was passed over, for its poorer product or its other stages."]}}]}}, "inhibitor_layers": {"W(110)": {"form": "a layer of C₄H₉S from BuSH, held by S–W bonds (BuSH → C₄H₉S* + ½ H₂)", "molecules_in_the_cell": 9, "molecules_per_nm2": 6.1, "height_Å": 8.1, "bonds_to_the_face": {"S–W": {"for_each_molecule": 2.9, "mean_Å": 2.48}}, "share_of_the_face_hidden_from_above": 0.99, "widest_opening_from_above_Å": 0.4, "widest_opening_with_one_missing_Å": 3.0, "energy_of_adding_the_first_eV": {"r²SCAN+rVV10": -2.84, "rev-vdW-DF2": -2.58, "optB88-vdW": -2.56, "spread": "0.28 eV (10%)"}, "loss_by_heat": {"equation": "C₄H₉S* → C₄H₉* + S*", "doubts": ["Some of these results are doubtful; see the notes after them."], "vibrations": "calculated and estimated", "notes_on_the_results": {"doubts": ["By r²SCAN+rVV10 at 250 °C its product mostly falls back, so its rate of crossing is an upper limit on its decomposing by this path.", "In C₄H₉S* → C₄H₉* + S* nothing was followed to the gas. Its products were reached by no joined path, and may still lie far above their lowest places. So the molecule may decompose nearly as fast as it crosses that top.", "Its reaction energy is that of a lower form of the product, to which no way was calculated.", "The layer is crowded, in that its weakest molecule gains 0.6 eV less than a lone one in r²SCAN+rVV10. Any one molecule's loss can relieve that, so a fast loss may only thin the layer."]}}, "loss_by_H₂O": {"equation": "C₄H₉S* + H₂O → BuSH + OH*", "doubts": ["Some of these results are doubtful; see the notes after them."], "note": "In r²SCAN+rVV10 its top is crossed far faster than this, and the rate is set by the escape of what leaves.", "vibrations": "calculated", "notes_on_the_results": {"doubts": ["This is of H₂O's binding. The face has rearranged under the bound molecule, in that 1 of its W–S bonds parted. The binding includes that, and no barrier to it was searched for.", "The layer is crowded, in that its weakest molecule gains 0.6 eV less than a lone one in r²SCAN+rVV10. Any one molecule's loss can relieve that, so a fast loss may only thin the layer."]}}}, "crystalline HfO₂": {"form": "a layer of C₄H₉S from BuSH, held by S–Hf bonds, in place of some of the face's OH (BuSH + OH* → C₄H₉S* + H₂O)", "molecules_in_the_cell": 5, "molecules_per_nm2": 3.8, "height_Å": 4.6, "bonds_to_the_face": {"S–Hf": {"for_each_molecule": 1.8, "mean_Å": 2.67}}, "share_of_the_face_hidden_from_above": 0.94, "widest_opening_from_above_Å": 2.1, "widest_opening_with_one_missing_Å": 2.8, "face's_protons_left_in_the_cell": {"O–H": 1}, "energy_of_adding_the_first_eV": {"r²SCAN+rVV10": -0.35, "rev-vdW-DF2": -0.24, "optB88-vdW": -0.33, "HSE06-D3(BJ)": -0.62, "ωB97M-V": -0.41, "spread": "0.38 eV (109%)"}, "loss_by_heat": {"equation": "C₄H₉S* + H* → BuSH", "doubts": ["Some of these results are doubtful; see the notes after them."], "note": "In r²SCAN+rVV10 its top is crossed far faster than this, and the rate is set by the escape of what leaves.", "reaction_energy_with_the_by_product_adsorbed_eV": {"r²SCAN+rVV10": 0.66, "rev-vdW-DF2": 0.55, "optB88-vdW": 0.52, "HSE06-D3(BJ)": 0.73, "ωB97M-V": 0.67, "spread": "0.21 eV (32%)"}, "reaction_energy_with_the_by_product_in_the_gas_eV": {"r²SCAN+rVV10": 1.94, "rev-vdW-DF2": 1.71, "optB88-vdW": 1.94, "HSE06-D3(BJ)": 2.13, "ωB97M-V": 2.07, "spread": "0.42 eV (22%)"}, "vibrations": "calculated", "notes_on_the_results": {"doubts": ["Its saddle is very loose, or another motion's.", "The step C₄H₉S* + H* → BuSH uses up a cell's 1 remaining acidic H, so by itself it can take at most 1 of its 5 molecules, and only thins the layer.", "The layer is crowded, in that its weakest molecule gains 0.5 eV less than a lone one in r²SCAN+rVV10. Any one molecule's loss can relieve that, so a fast loss may only thin the layer."]}}, "notes_on_the_results": {"doubts": ["At 200 °C, with the inhibitor at 100 Pa and what it gives off at 0.1 Pa, this layer's free energy is about 0.3 eV a cell above that of a layer of 3 molecules, by r²SCAN+rVV10 and a lone molecule's thermal terms. So it would fill only with more of the inhibitor, or less of that gas."]}}}, "precursor_on_a_full_layer": {"W(110)": {"note": "These take the layer as given, though r²SCAN+rVV10 doesn't show it to stay at 150 or 250 or 350 °C.", "cell": "1.48 nm², with 210 atoms in the slab and its layer, 2×2 k-points and a cutoff of 510 eV", "whole_molecule": {"held_by": "no bond or hydrogen bond, going by distances", "shortest_distances_Å": {"its H to an inhibitor's H": 2.23}, "height_of_its_Hf_above_the_undisturbed_layer's_highest_heavy_atom_Å": 4.3, "bader_charge_of_the_bound_molecule_e": 0.01, "binding_energy_eV": {"r²SCAN+rVV10": -0.49, "rev-vdW-DF2": -0.42, "optB88-vdW": -0.67, "spread": "0.25 eV (51%)"}, "vibrations": "estimated", "desorption": {"log10_rate_constant_per_second": {"r²SCAN+rVV10": ["at once", "at once", "at once"], "rev-vdW-DF2": ["at once", "at once", "at once"], "optB88-vdW": [12.4, "at once", "at once"]}}}}, "crystalline HfO₂": {"note": "These take the layer as given, though r²SCAN+rVV10 doesn't show it to stay at 250 or 350 °C.", "cell": "1.31 nm², with 186 atoms in the slab and its layer, 1×1 k-points and a cutoff of 540 eV", "not_searched": ["The clean face's reaction Hf(NMe₂)₄ → HfC₆H₁₈N₃* + C₂H₆N(H)*, with what it took from the face in brackets wasn't searched here.", "The products of scission of its Hf–NMe₂ bond didn't keep their bonds as DFT relaxed them."], "whole_molecule": {"held_by": "no bond or hydrogen bond, going by distances", "shortest_distances_Å": {"its H to an inhibitor's S": 2.95}, "height_of_its_Hf_above_the_undisturbed_layer's_highest_heavy_atom_Å": 1.4, "bader_charge_of_the_bound_molecule_e": 0.02, "binding_energy_eV": {"r²SCAN+rVV10": -0.77, "rev-vdW-DF2": -0.66, "optB88-vdW": -1.02, "HSE06-D3(BJ)": -0.8, "ωB97M-V": -0.91, "spread": "0.36 eV (47%)"}, "vibrations": "estimated", "desorption": {"log10_prefactor_per_second_at_250_C": 19.1, "log10_rate_constant_per_second": {"r²SCAN+rVV10": [11.2, 12.7, "at once"], "rev-vdW-DF2": [12.6, "at once", "at once"], "optB88-vdW": [8.2, 10.3, 11.7], "HSE06-D3(BJ)": [10.9, 12.5, "at once"], "ωB97M-V": [9.6, 11.4, 12.7], "spread": [4.4, null, null]}}}}}, "precursor_on_a_layer_with_one_molecule_missing": {"W(110)": {"note": "These take the layer as given, though r²SCAN+rVV10 doesn't show it to stay at 150 or 250 or 350 °C.", "cell": "1.48 nm², with 196 atoms in the slab and its layer, 2×2 k-points and a cutoff of 510 eV", "whole_molecule": {"held_by": "no bond or hydrogen bond, going by distances", "shortest_distances_Å": {"its N to an inhibitor's H": 2.6}, "height_of_its_Hf_above_the_undisturbed_layer's_highest_heavy_atom_Å": 3.1, "bader_charge_of_the_bound_molecule_e": 0.01, "binding_energy_eV": {"r²SCAN+rVV10": -0.66, "rev-vdW-DF2": -0.57, "optB88-vdW": -0.87, "spread": "0.30 eV (45%)"}, "vibrations": "estimated", "desorption": {"log10_rate_constant_per_second": {"r²SCAN+rVV10": [12.6, "at once", "at once"], "rev-vdW-DF2": ["at once", "at once", "at once"], "optB88-vdW": [10.1, 11.8, 13.0]}}}, "fastest_reaction_by_r²SCAN+rVV10_at_250_C": {"equation": "Hf(NMe₂)₄ → C₈H₂₃HfN₄* + H*, by C–H scission", "doubts": ["Its way in between the inhibitors wasn't followed all the way from the gas, and may have a higher point.", "Some of these results are doubtful; see the notes after them."], "sort": "scission of one of its C–H bonds", "lengths_at_its_top_Å": {"C–H, parting": 1.94}, "vibrations": "estimated", "log10_prefactor_per_second_at_250_C": 8.5, "notes_on_the_results": {"doubts": ["Its saddle wasn't followed down to the reactants and the products.", "Its product has a HfC₈H₂₃N₄ with no bond to the face or the layer. Whether that would stay wasn't calculated.", "The search met a form of the layer that lies 0.20 eV below the one that it was given, and its energies count from that."]}}, "notes_on_the_results": {"doubts": ["The search met a form of the layer that lies 0.20 eV below the one that it was given, and its energies count from that."]}}}, "comparison": {"about": "These are calculated steps on ideal slabs, and no forecast of whether or where a film grows, even where the methods agree. A rule that we built on such steps called 22 of 50 published cases of selective deposition rightly (44%), where always saying “no selectivity” gets 25. What follows comes from the same states as the rates above. The precursor's uptake is how often an empty site gains it for at least a second. Where the bound molecule stays that long, every collision is assumed to count, less any that a calculated saddle before that state turns back. Otherwise it's the collisions times the chance of its likeliest reaction that leaves its central atom there. It has a range where a product can fall back or carry that atom off, or where the whole molecule, if it ignored its neighbours, would fill most sites but leaves within a second, as the further step that uses that state up takes a second or no time. Where r²SCAN+rVV10 has a by-product leave within that second, its calculated exit is the further step, and gives no range. By our own criterion the inhibitor stays where a lone molecule takes the layer's form within 100 s at 100 Pa, and then can't return to the gas within a second. A form that loses an H to a metal, or an acidic one to a bare metallic nitride's N or a metal's adsorbed O (whose hop to the metal is assumed), stays instead unless it's over 0.2 eV uphill in free energy, with that H adsorbed or gone as H₂ at 0.1 Pa, and always where we lack the H's energy. The layer is then taken to be complete, unless heat removes one of its molecules, or takes one over the top of a scission on a metal (other than a β hydrogen's), within a second, which may only thin it, and the precursor then has no rate. Nor has it where a form that wouldn't last crosses such a top, or loses one of two fragments other than H, sooner than it returns to the gas. Otherwise, where no form stays the surface is taken to be clean, though a few molecules may still break there, and where only another form does, whose layer wasn't calculated, the precursor has no rate. A layer is full by our own cut-off on what a further molecule gains, and a missing molecule's site is as it was before the inhibitor came. Further bonds, cross-links and reactions of a molecule's leftover ligands are left out, and only a few sorts of loss were searched. A form that has given off a by-product is assumed not to return, though on a hydroxylated oxide it might, by taking a neighbouring OH's proton.", "the_inhibitor's_fate": {"W(110)": {"r²SCAN+rVV10": ["thins or decomposes", "thins or decomposes", "thins or decomposes"], "rev-vdW-DF2": ["thins or decomposes", "thins or decomposes", "thins or decomposes"], "optB88-vdW": ["thins or decomposes", "thins or decomposes", "thins or decomposes"]}, "crystalline HfO₂": {"r²SCAN+rVV10": ["stays but may not fill its layer", "is thinned by heat", "is thinned by heat"], "rev-vdW-DF2": ["stays but may not fill its layer", "is thinned by heat", "is thinned by heat"], "optB88-vdW": ["stays", "is thinned by heat", "is thinned by heat"], "HSE06-D3(BJ)": ["stays", "stays", "is thinned by heat"], "ωB97M-V": ["stays but may not fill its layer", "stays", "is thinned by heat"]}}, "log10_of_the_precursor's_uptake_on_W(110)_over_that_on_crystalline HfO₂": {"without the inhibitor": {"r²SCAN+rVV10": [0.0, 0.0, 0.0], "rev-vdW-DF2": [0.0, 0.0, 0.0], "optB88-vdW": [0.0, 0.0, 0.0], "spread": [0.0, 0.0, 0.0]}}, "at_250_C": {"without the inhibitor": "By r²SCAN+rVV10, on W(110) the precursor binds by 4.0 eV and stays, and is assumed to be taken up at every collision, which is an upper limit, as any barrier on its way in is left out. On crystalline HfO₂ the precursor binds by 3.1 eV and stays, and is assumed to be taken up at every collision, which is an upper limit, as any barrier on its way in is left out. Its calculated uptake is within tenfold on the two by all 3 methods. It's over 1 s⁻¹ on both by all 3 methods."}}, "run_times": {"about": "Measured hours of all the calculations that this pair draws on, most of which other records share. A card is a GPU.", "programs": ["dft", "dft", "PET-MAD-S 1.6.0", "dft-python", "simple-dftd3 1.7"], "r²SCAN+rVV10": {"core_hours": 2164.87}, "rev-vdW-DF2": {"core_hours": 265.78}, "optB88-vdW": {"core_hours": 297.18}, "HSE06-D3(BJ)": {"core_hours": 366.38, "card_hours": 0.01}, "ωB97M-V": {"core_hours": 1013.94, "card_hours": 0.01}, "searches, and other runs": {"core_hours": 938.28, "card_hours": 0.35}}}